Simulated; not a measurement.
{"formula": "LaNi2B", "space_group": "P6_222", "property": "electric field gradients and quadrupole couplings", "method": {"name": "r²SCAN", "program": "our DFT code", "known_error": "In our tests on 74 crystals, 83 quadrupole couplings of various elements lay typically 10% from the measured ones, and within 25% four times in five, though small ones can be far off."}, "notes": ["The gradients are for atoms at rest. Vzz is the tensor's principal value of largest size. A coupling is the size of eQVzz/h, for the isotope's tabulated quadrupole moment Q (Stone, IAEA, INDC(NDS)-0833, 2021).", "The gradient at Ni is less sure than the known error says. In our repeats of gradients over 0.3 × 10²¹ V/m² that passed our other checks, our DFT code's and VASP's sizes differed by over a quarter at 17 of 48 sites of Ni and 12 of 44 of Ir, against 4% of all others."], "caution": "Some of these results are doubtful; see the notes after them.", "structure": {"cell": {"a": 5.503, "c": 6.585}, "sites": [["La", "3c", 0.5, 0, 0], ["Ni", "6i", 0.1347, 0.2694, 0], ["B", "3d", 0.5, 0, 0.5]], "relaxed_in": "r²SCAN", "starting_structure": "a calculated one from the Alexandria database"}, "values": {"sites": {"La": {"Vzz_1e21_V_per_m2": 7.56, "asymmetry": 0.08, "isotope": "139La", "quadrupole_coupling_size_MHz": 37.7, "highest_NQR_line_MHz": 8.07}, "Ni": {"Vzz_1e21_V_per_m2": 5.72, "asymmetry": 0.59, "isotope": "61Ni", "quadrupole_coupling_size_MHz": 22.4, "highest_NQR_line_MHz": 11.8}, "B": {"Vzz_1e21_V_per_m2": -0.93, "asymmetry": 0.31, "Vzz_axis": "at right angles to c", "isotope": "11B", "quadrupole_coupling_size_MHz": 0.911, "highest_NQR_line_MHz": 0.463}}}, "ground_state": {"method": "r²SCAN", "program": "our DFT code", "energy_above_hull_meV_per_atom": 72, "magnetic_order": "none"}, "notes_on_the_results": {"notes": ["By Löwdin's projections, B's p orbital along the axis of Vzz holds 1.00 electrons, and the two across it 0.84 each on average. These counts move charge from anions to cations, so they compare only between sites with like neighbours, and to about 0.03 electron. In our tests an imbalance of under 0.2 electron followed the gradient poorly.", "At La and Ni, a coarser mesh of k-points may change the gradient by up to a quarter, or by 0.04 × 10²¹ V/m² where it is small."]}, "run_times": {"this_property": ["Our DFT code, r²SCAN single point with electric field gradients (12 atoms, 1,440 k-points): 44 s on 16 vCPUs (Intel Xeon).", "Our DFT code, r²SCAN single point with electric field gradients (12 atoms, 648 k-points): 48 s on 4 vCPUs (Intel Xeon).", "Our DFT code, r²SCAN single point (12 atoms, 648 k-points): 96 s on 4 vCPUs (Intel Xeon).", "Together these used 21 vCPU-minutes."]}}